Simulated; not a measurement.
{"material": "amorphous SiO₂/largely crystalline HfO₂ with an oxide layer of 50% P and 50% Zr", "family": "dipole layers between amorphous silica and largely crystalline hafnia", "design": {"dopant": "Zr", "codopant": "P", "share": 50}, "added_cations_1e14_per_cm2": {"P": 3.63, "Zr": 3.63}, "method": "Learned potentials made this structure. NEP89 quenched the two films, and PET-MAD relaxed them, and then, with every mass set to 25 u, melted the middle of the stack at 5000 K, held it at 3200 K for 4.5 ps, cooled it to 1400 K in 9 ps and then to 100 K, and relaxed it. r²SCAN at 500 eV (PAW, Γ point, dipole correction) then relaxed it for up to 12 steps, towards 0.12 eV/Å. Atoms tagged 0 stayed where the potentials put them, and those tagged 2 moved as one body. The undoped stacks' and crystalline oxides' values were calculated beforehand in the DFT code, with the same PAW files. A threshold shift is the vacuum step of a blank, which is the same stack with a layer of HfO₂, less this stack's. In trials with P alone, no chain of bonds joined the silica to the hafnia in 3 of 16 cells. The shift of such a cell is that of two separate faces with the oxide between them, and not of a bonded gate stack.", "check_against_measurements": "This method missed its check: for six elements, differences between mean shifts were 0.32 V off, where 0.25 was allowed and predicting no change gives 0.44. That supports a large change's direction, and not its size. The other quantities are unchecked. No measured shift was compared for P. No measured shift was compared for Zr.", "limits": "There is no silicon channel, gate metal or fixed charge, and the layer was put at the interface by hand. The potentials have no explicit long-range electrostatics. PET-MAD's energies favour large dipoles more than r²SCAN's do, so it probably exaggerates differences between layers. The slab's free faces can set its gap. The melt's height is fixed by an assumed volume for each oxide, which the added thickness mostly repeats.", "note": "This is one small glass. Its step scatters from glass to glass by 0.6 to 1.2 V, depending on the layer, so only the mean of many is a prediction. A state's shares are as the DFT code divides it among the atoms, and another division would give other shares.", "zero_of_the_shifts": "The blank only adds HfO₂ to HfO₂, which should shift nothing, yet its vacuum step lies 0.26 ± 0.05 V from that of the stack with no layer, for an unknown cause. So the zero of these shifts is unsure by about that much, and those from the blank were mostly more negative than the measured ones.", "threshold_shift_of_all_cells_V": {"mean": -0.347, "standard_error": 0.082, "cells": 127, "mean_from_the_stack_with_no_layer": -0.082}, "r2SCAN": {"vacuum_step_hafnia_less_silica_eV": -0.472, "slab_gap_eV": 4.231, "highest_filled_state_shares": {"O": 0.95, "Si": 0.0, "Hf": 0.05, "P": 0.0, "Zr": 0.0}, "lowest_empty_state_shares": {"O": 0.33, "Si": 0.03, "Hf": 0.02, "P": 0.01, "Zr": 0.62}, "threshold_shift_V": -1.173, "largest_force_left_eV_per_angstrom": 0.11, "dopants": {"P": {"effective_coordination_number": 3.98, "oxygen_bond_angstrom": 1.543, "share_of_its_oxygens_on_Si": 0.06, "share_of_its_oxygens_on_Hf": 0.56}, "Zr": {"effective_coordination_number": 5.36, "oxygen_bond_angstrom": 2.085, "share_of_its_oxygens_on_Si": 0.37, "share_of_its_oxygens_on_Hf": 0.21}}, "Si_O_Si_bridges": 45, "oxygens_on_one_Si": 6, "O_O_bonds": 0}, "structure_from_the_learned_potentials": {"cell_angstrom": [10.5, 10.5, 30.0], "elements": "O Si Si O O Si Si O O Si O O Si O O O O O Si O O O O O O O O O Si O O Si O O O Si Si O O O Si O O O Si O O Si O O Si Si Si O Si O O O O Si O O Si Si Si O Si Si O O O O O O Hf O Hf Hf O O O O Hf Hf O Hf O O O O O O Hf Hf O O Hf Hf O O Hf O O Hf Hf O O O O Hf Hf O O Hf O O Hf O O O O O Hf O O Hf O Hf O Hf O O O O Hf O O O Hf O O O O Hf P Zr O O Zr O O O Zr O O O Zr O O O O P O P O P O O O O", "tags": "01110100000101101000111101010101000000001111011110100011100101011101100111221122212122111222121122112212222111121121112212121211122222121122112111111111111111111111111111", "positions_angstrom": [[0.079, 10.281, 7.777], [6.855, 3.528, 12.041], [7.324, 6.363, 10.152], [0.609, 4.024, 9.925], [1.404, 2.57, 7.573], [6.701, 3.495, 9.227], [5.028, 10.358, 7.141], [2.867, 2.865, 5.463], [10.083, 4.404, 7.796], [9.795, 4.608, 6.185], [2.537, 8.238, 8.545], [7.685, 3.471, 10.581], [1.362, 2.436, 5.951], [0.11, 0.146, 12.511], [3.18, 3.081, 11.363], [9.0, 10.304, 5.618], [6.538, 7.734, 9.659], [5.268, 10.115, 8.72], [1.043, 3.939, 8.373], [8.203, 4.44, 5.834], [8.3, 9.319, 9.143], [8.124, 8.709, 12.946], [0.147, 5.158, 12.053], [1.853, 0.904, 10.698], [4.459, 1.349, 6.837], [2.314, 1.27, 13.24], [0.972, 0.906, 5.561], [4.29, 0.718, 11.519], [0.024, 10.211, 6.139], [0.583, 0.658, 15.086], [4.045, 9.175, 6.608], [3.886, 4.546, 11.33], [6.815, 3.069, 7.617], [0.403, 8.743, 5.618], [2.076, 5.134, 7.978], [9.358, 0.05, 8.829], [3.682, 5.298, 8.2], [0.218, 3.483, 5.424], [10.279, 6.094, 5.735], [7.656, 1.917, 5.498], [1.456, 5.922, 12.81], [10.493, 2.715, 13.494], [7.838, 4.026, 13.196], [2.917, 5.451, 12.278], [0.621, 7.326, 6.358], [3.888, 5.197, 9.828], [5.432, 4.393, 11.865], [5.75, 1.212, 11.028], [6.609, 10.359, 10.787], [2.228, 7.192, 6.147], [2.925, 1.538, 11.72], [4.264, 2.882, 6.309], [7.805, 0.562, 6.363], [8.265, 0.832, 7.908], [0.501, 0.063, 10.944], [5.658, 2.306, 9.769], [6.561, 5.178, 9.281], [6.435, 10.212, 6.358], [4.238, 3.925, 7.566], [0.639, 1.26, 13.601], [4.31, 6.599, 7.446], [0.598, 9.114, 10.196], [3.308, 7.849, 7.156], [10.424, 5.432, 10.461], [1.095, 7.898, 9.221], [9.825, 0.836, 10.126], [7.058, 3.302, 6.046], [6.677, 9.371, 9.504], [1.03, 6.59, 10.17], [5.545, 3.432, 5.429], [0.199, 7.421, 7.942], [6.4, 1.99, 12.292], [9.567, 7.007, 20.85], [2.281, 5.469, 19.056], [4.238, 3.748, 23.05], [0.356, 3.751, 24.524], [5.798, 9.227, 20.492], [3.316, 7.159, 19.185], [5.653, 5.503, 22.567], [3.124, 5.498, 22.762], [2.798, 0.247, 24.572], [1.99, 8.857, 15.156], [6.901, 1.997, 24.15], [0.681, 5.379, 20.494], [8.375, 5.498, 22.762], [6.902, 8.996, 24.15], [1.962, 2.231, 18.807], [1.757, 0.377, 20.578], [6.738, 7.326, 14.274], [8.047, 7.246, 24.574], [5.607, 3.751, 24.522], [5.651, 2.001, 22.565], [3.321, 3.717, 19.311], [1.653, 8.995, 24.152], [10.038, 1.511, 18.724], [9.815, 3.765, 20.886], [1.652, 5.497, 24.153], [4.239, 7.248, 23.051], [6.57, 8.714, 16.709], [7.459, 8.686, 19.519], [1.652, 1.997, 24.15], [0.356, 0.251, 24.524], [7.02, 3.244, 19.469], [9.49, 3.748, 23.05], [9.488, 7.249, 23.05], [0.356, 7.252, 24.526], [0.402, 2.002, 22.567], [1.974, 0.161, 17.354], [9.758, 0.224, 20.947], [7.647, 9.171, 14.991], [8.734, 7.232, 19.091], [3.125, 8.997, 22.762], [10.115, 5.654, 18.548], [6.551, 4.314, 17.946], [8.048, 0.246, 24.573], [1.816, 3.722, 20.784], [8.654, 0.071, 19.234], [4.471, 3.614, 20.933], [2.797, 7.245, 24.575], [3.124, 2.0, 22.761], [9.965, 8.943, 18.914], [8.374, 8.998, 22.762], [3.092, 0.432, 19.058], [2.798, 3.747, 24.576], [1.689, 7.203, 20.709], [9.488, 0.249, 23.049], [4.494, 1.971, 18.888], [5.781, 2.085, 20.452], [4.464, 0.242, 20.873], [4.237, 0.248, 23.049], [5.606, 0.252, 24.523], [0.403, 5.502, 22.568], [8.374, 1.999, 22.76], [5.606, 7.251, 24.526], [0.834, 9.038, 20.473], [0.403, 9.001, 22.566], [4.632, 7.531, 20.622], [4.528, 9.912, 16.107], [6.903, 5.497, 24.152], [5.653, 9.001, 22.567], [7.046, 0.472, 20.429], [4.71, 4.798, 18.278], [8.048, 3.747, 24.575], [0.504, 2.116, 20.445], [7.877, 1.698, 16.294], [0.556, 7.651, 14.877], [8.945, 6.022, 10.058], [1.23, 7.493, 12.928], [2.711, 0.192, 15.492], [7.43, 6.012, 18.282], [7.551, 0.734, 15.113], [7.785, 0.779, 17.533], [0.794, 1.96, 16.93], [2.486, 2.151, 15.909], [0.877, 4.046, 17.128], [9.415, 5.153, 16.084], [9.604, 4.429, 14.068], [6.886, 2.875, 16.444], [7.154, 6.556, 11.816], [5.033, 9.72, 18.531], [8.992, 6.44, 13.575], [5.128, 8.957, 17.152], [2.473, 8.942, 19.169], [7.746, 7.218, 13.116], [0.985, 5.428, 14.304], [0.098, 5.346, 17.07], [9.273, 2.322, 16.117], [9.353, 8.595, 15.534], [4.343, 7.669, 17.406], [0.877, 6.604, 16.686]]}, "structure_after_r2SCAN": {"cell_angstrom": [10.5, 10.5, 30.0], "elements": "O Si Si O O Si Si O O Si O O Si O O O O O Si O O O O O O O O O Si O O Si O O O Si Si O O O Si O O O Si O O Si O O Si Si Si O Si O O O O Si O O Si Si Si O Si Si O O O O O O Hf O Hf Hf O O O O Hf Hf O Hf O O O O O O Hf Hf O O Hf Hf O O Hf O O Hf Hf O O O O Hf Hf O O Hf O O Hf O O O O O Hf O O Hf O Hf O Hf O O O O Hf O O O Hf O O O O Hf P Zr O O Zr O O O Zr O O O Zr O O O O P O P O P O O O O", "tags": "01110100000101101000111101010101000000001111011110100011100101011101100111221122212122111222121122112212222111121121112212121211122222121122112111111111111111111111111111", "positions_angstrom": [[0.079, 10.281, 7.777], [6.918, 3.496, 12.029], [7.353, 6.359, 10.122], [0.611, 4.006, 9.918], [1.404, 2.57, 7.573], [6.74, 3.492, 9.222], [5.028, 10.358, 7.141], [2.867, 2.865, 5.463], [10.083, 4.404, 7.796], [9.795, 4.608, 6.185], [2.537, 8.238, 8.545], [7.733, 3.452, 10.56], [1.362, 2.436, 5.951], [0.215, 0.15, 12.502], [3.252, 3.056, 11.172], [9.0, 10.304, 5.618], [6.555, 7.718, 9.616], [5.268, 10.115, 8.72], [1.043, 3.939, 8.373], [8.203, 4.44, 5.834], [8.313, 9.301, 9.102], [8.364, 8.679, 12.717], [0.166, 5.172, 12.023], [1.88, 0.878, 10.594], [4.459, 1.349, 6.837], [2.43, 1.318, 13.099], [0.972, 0.906, 5.561], [4.338, 0.686, 11.417], [0.024, 10.211, 6.139], [0.824, 0.817, 15.025], [4.045, 9.175, 6.608], [3.95, 4.519, 11.281], [6.815, 3.069, 7.617], [0.403, 8.743, 5.618], [2.076, 5.134, 7.978], [9.358, 0.05, 8.829], [3.682, 5.298, 8.2], [0.218, 3.483, 5.424], [10.279, 6.094, 5.735], [7.656, 1.917, 5.498], [1.508, 5.879, 12.747], [10.64, 2.77, 13.284], [7.909, 3.97, 13.182], [2.964, 5.371, 12.246], [0.621, 7.326, 6.358], [3.945, 5.229, 9.809], [5.485, 4.351, 11.836], [5.806, 1.192, 10.979], [6.668, 10.338, 10.757], [2.228, 7.192, 6.147], [2.986, 1.529, 11.566], [4.264, 2.882, 6.309], [7.805, 0.562, 6.363], [8.265, 0.832, 7.908], [0.532, 0.055, 10.919], [5.713, 2.288, 9.735], [6.598, 5.162, 9.26], [6.435, 10.212, 6.358], [4.238, 3.925, 7.566], [0.778, 1.332, 13.508], [4.31, 6.599, 7.446], [0.596, 9.1, 10.184], [3.308, 7.849, 7.156], [10.437, 5.426, 10.441], [1.1, 7.888, 9.218], [9.824, 0.818, 10.136], [7.058, 3.302, 6.046], [6.693, 9.349, 9.477], [1.057, 6.567, 10.14], [5.545, 3.432, 5.429], [0.199, 7.421, 7.942], [6.444, 1.956, 12.255], [10.053, 7.257, 20.612], [2.67, 5.637, 18.781], [4.713, 3.938, 22.794], [0.831, 3.941, 24.268], [6.231, 9.428, 20.241], [3.76, 7.305, 18.952], [6.129, 5.693, 22.311], [3.599, 5.688, 22.506], [3.273, 0.437, 24.317], [2.267, 9.031, 14.844], [7.377, 2.188, 23.894], [1.136, 5.552, 20.26], [8.85, 5.689, 22.506], [7.378, 9.187, 23.894], [2.394, 2.419, 18.54], [2.2, 0.55, 20.316], [6.841, 7.558, 14.136], [8.522, 7.437, 24.318], [6.082, 3.941, 24.266], [6.126, 2.191, 22.309], [3.757, 3.907, 19.07], [2.128, 9.186, 23.896], [10.466, 1.717, 18.464], [10.276, 3.941, 20.633], [2.128, 5.687, 23.897], [4.714, 7.439, 22.795], [6.963, 8.958, 16.468], [7.899, 8.895, 19.277], [2.128, 2.188, 23.894], [0.832, 0.441, 24.268], [7.433, 3.494, 19.21], [9.965, 3.938, 22.794], [9.964, 7.44, 22.794], [0.831, 7.443, 24.27], [0.877, 2.192, 22.311], [2.384, 0.328, 17.117], [10.2, 0.412, 20.673], [7.925, 9.388, 14.707], [9.179, 7.45, 18.871], [3.6, 9.187, 22.506], [10.484, 5.779, 18.406], [6.951, 4.59, 17.72], [8.523, 0.437, 24.317], [2.274, 3.896, 20.538], [9.092, 0.262, 18.972], [4.917, 3.809, 20.679], [3.272, 7.435, 24.319], [3.599, 2.19, 22.505], [10.412, 9.131, 18.638], [8.85, 9.189, 22.506], [3.53, 0.612, 18.809], [3.274, 3.938, 24.32], [2.171, 7.377, 20.46], [9.963, 0.439, 22.793], [4.928, 2.173, 18.631], [6.224, 2.296, 20.189], [4.91, 0.44, 20.608], [4.713, 0.439, 22.793], [6.081, 0.443, 24.267], [0.879, 5.693, 22.312], [8.85, 2.19, 22.504], [6.081, 7.442, 24.27], [1.284, 9.199, 20.209], [0.878, 9.192, 22.31], [5.085, 7.727, 20.362], [4.872, 10.056, 15.826], [7.378, 5.687, 23.896], [6.128, 9.192, 22.311], [7.481, 0.686, 20.129], [5.125, 5.099, 18.114], [8.524, 3.937, 24.319], [0.952, 2.298, 20.193], [8.204, 1.934, 16.025], [0.813, 7.824, 14.715], [8.972, 6.023, 10.013], [1.351, 7.469, 12.788], [3.044, 0.338, 15.257], [7.823, 6.272, 18.09], [7.864, 0.959, 14.855], [8.256, 1.009, 17.25], [1.185, 2.16, 16.709], [2.833, 2.31, 15.628], [1.2, 4.236, 16.87], [9.589, 5.298, 16.061], [9.68, 4.384, 14.088], [7.189, 3.074, 16.229], [7.195, 6.546, 11.774], [5.441, 9.932, 18.26], [8.999, 6.392, 13.557], [5.508, 9.15, 16.897], [2.919, 9.108, 18.909], [7.854, 7.25, 13.029], [1.052, 5.449, 14.248], [0.366, 5.496, 16.906], [9.561, 2.649, 15.751], [9.626, 8.823, 15.262], [4.759, 7.849, 17.16], [1.079, 6.795, 16.505]]}, "run_times": ["melt and quench of 2 cells with the learned potential PET-MAD, 64 runs (170 atoms): 2,089 to 5,265 s each on 4 vCPUs (AMD EPYC, Intel Xeon).", "r²SCAN relaxation, 128 runs (170 atoms): 126 to 1,198 s each on 16 vCPUs (AMD EPYC, Intel Xeon).", "HSE06 single point, 4 runs (170 atoms): 763 to 935 s each on 16 vCPUs (Intel Xeon)."]}